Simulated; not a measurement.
{"formula": "Zn8TeSe7", "space_group": "F-43m", "property": "point defect", "of": {"defect": "Co on Zn's site", "site": ["Zn", "16e", 0.1299, 0.1299, 0.1299]}, "method": {"name": "r²SCAN supercell at one k-point, searched from several starting structures in PBEsol, corrected for its size, and set against HSE06's band edges, with the energies of the states that are stable or nearly so from a larger supercell of 128 atoms", "program": "VASP 6.6.1, with our DFT code for the band edges and the permittivity, and pydefect 0.10.1 for the correction", "known_error": "Twenty-nine levels of Ti to Cu, nearly all in tetrahedral semiconductors, were 0.2 eV from measured ones on average, but both in gaps of over 3.5 eV were 0.8 too high; formation energies were 0.5 eV off for Schottky and Frenkel pairs, nearly all in halides, and a like calculation of neutral oxygen vacancies was 0.8 eV off; those tests had no larger supercell."}, "notes": ["Where Co has a partly filled d or f shell, its levels are less sure, since r²SCAN misplaces such a shell.", "The remaining notes are on the crystal's structure and ground state.", "The gap in r²SCAN is typically 20 to 30% too narrow, by our tests.", "With spin–orbit coupling a gap in r²SCAN is usually too narrow, so it needn't be nearer the real one than the gap without."], "caution": "Some of these results are doubtful; see the notes after them.", "structure": {"cell": {"a": 11.449}, "sites": [["Zn", "16e", 0.1299, 0.1299, 0.1299], ["Zn", "16e", 0.6247, 0.6247, 0.6247], ["Te", "4a", 0, 0, 0], ["Se", "4b", 0.5, 0.5, 0.5], ["Se", "24g", 0.5005, 0.25, 0.25]], "relaxed_in": "r²SCAN", "starting_structure": "an ordered model of a disordered alloy, made by putting other elements into a structure from the Materials Project or the Crystallography Open Database and relaxing it with the learned potential PET-OMat"}, "values": {"host_band_gap_eV": 2.12, "stable_charges": [0, -1], "transition_levels": [{"charges": "0/-1", "above_valence_band_eV": 1.98, "below_conduction_band_eV": 0.15}], "formation_energy_with_fermi_level_at_valence_band_top_eV": {"0": 0.19, "-1": 2.17}, "formation_energy_with_fermi_level_in_mid_gap_eV": 0.19, "growth_for_these_energies": {"favours_the_defect": "most", "chemical_potentials_from_elements_at_0_K_eV": {"Co": 0.0, "Zn": -0.89}, "in_equilibrium_with": ["the phases into which the crystal would decompose, in its place", "elemental Co", "solid ZnSe from the Materials Project", "solid CoTe₂ from the Materials Project"]}, "unpaired_electrons": {"0": 3, "-1": 2}}, "ground_state": {"method": "r²SCAN", "program": "our DFT code", "energy_above_hull_meV_per_atom": 13, "magnetic_order": "none"}, "notes_on_the_results": {"notes": ["Charges from +3 to −1 were calculated, in a supercell of 64 atoms whose images lie 11.4 Å apart. There, at one mean-value k-point, away from Γ, VASP relaxed 50 defect structures with PBEsol, and then, with r²SCAN, the best at each charge that the defect held. A relaxation stops, often at its first step in the second functional, once it is predicted to gain under 4 meV more in the first or 8 meV in the second, and that gain is counted. One that runs out of steps may have up to 50 meV left. The size correction (after Kumagai and Oba) uses a static permittivity of 9.7. Each of two sites of Zn had its own search through the charges. The numbers here are for the site Zn1, on which the defect costs least in r²SCAN, to within 0.05 eV, at a charge of 0.", "Aligned by the mean electrostatic potential, HSE06's valence-band top lies 0.31 eV below r²SCAN's, and its conduction-band bottom 0.22 eV above r²SCAN's, whose gap is 1.60 eV with the supercell's settings. These values leave out spin–orbit coupling, which narrows the ground state's gap by 0.16 eV. Unless it is said below, a deep level stays put while those edges move, so its depth changes by that edge's shift.", "With r²SCAN, VASP also relaxed the states that are stable or nearly so in a larger supercell, of 128 atoms whose images lie 16.2 Å apart, and corrected them likewise. That changed their energies by +0.01 eV at 0 and +0.05 eV at −1. The results include those changes, while the structures and any other state's energy are the first cell's. Counting from the valence-band top, the first cell alone gave (0/−1) at 1.94 eV.", "At a charge of 0, with three unpaired electrons and 88% of the atoms' spin on one Co, it has 3 Se at 2.42 Å and 1 Te at 2.57 Å, where Zn had 3 Se at 2.45 Å and 1 Te at 2.58 Å. At a charge of −1, with two unpaired electrons and 95% of the atoms' spin on one Co, it has 3 Se at 2.41 Å and 1 Te at 2.57 Å, where Zn had 3 Se at 2.45 Å and 1 Te at 2.58 Å.", "These energies put the crystal 13 meV per atom above its competing phases of other formulas, which is within the functional's error, so it is taken as level with them, which narrows the chemical potentials' range or fixes them.", "The levels on the other site are only for information, and are from r²SCAN's energies in the first supercell, counted from HSE06's valence-band top. On Zn2 it costs 0.06 eV more in mid-gap, and has (0/−1) at 1.89 eV.", "These numbers aren't settled, and are only for information. With the Fermi level at the valence-band top, the formation energy came out at 1.89 eV at a charge of +3.", "The level (0/−1) lies inside r²SCAN's own conduction band, and would leave the gap if it moved with that edge to HSE06's. Only the nearest neighbours are listed, so longer bonds may be left out. An element's sites are numbered in the order in which the structure lists them."]}, "run_times": {"this_property": ["Our DFT code, r²SCAN single point (16 atoms, 3×3×3 k-mesh): 9 s on 4 vCPUs (Intel Xeon 6975P-C).", "Our DFT code, HSE06 single point with band energies (16 atoms, 3×3×3 k-mesh, bands at 1 k-point): 46 s on 16 vCPUs (AMD EPYC).", "Our DFT code, r²SCAN single point with band energies (16 atoms, 4×4×4 k-mesh, bands at 4 k-points): 11 s on 4 vCPUs (AMD EPYC).", "Our DFT code, r²SCAN DFPT Γ-point phonons, permittivity and Born charges with their ground state (16 atoms, 4×4×4 k-mesh, 4×4×4 k-mesh for the density and further k-points of its own for the field's response): 81 s on 16 vCPUs (AMD EPYC).", "pydefect, finite-size charge corrections, 52 runs: 1 to 3 s each on 4 vCPUs, summing to 2.0 min.", "Its runs, timed or not, include those on the perfect crystal, and any on an element, but not those behind its hull of competing phases."]}}